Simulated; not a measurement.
{"formula": "LaScPt2", "space_group": "R-3m", "property": "relaxed structure and formation energy", "method": {"name": "r²SCAN", "program": "our DFT code", "known_error": "On alloys and other crystals with few anions or none in our tests, it missed measured formation enthalpies by 0.05 eV per atom and volumes by 1.5% on average. Its competing phases and elements may have used any of our builds. Put on one zero, their energies agreed within 0.13 meV per atom in nine of ten, but about one magnetic run in fifty ended in another state."}, "notes": ["A learned potential took the relaxation's first steps, and DFT finished it. No distortion of lower symmetry was looked for, except any that an order of spins or orbitals brings, so the crystal may be unstable against one.", "The values with spin–orbit coupling rest on a further run, with no atom moved. All the others leave it out. In our tests on six compounds, our DFT code and VASP differed by 0.01 eV per atom on average in the coupling's effect on the formation energy.", "The hull is built from a list of measured and predicted phases of these elements, in the same method. Most of those were relaxed by a learned potential and then loosely by DFT, which in a few left the potential's cell as it was.", "In our tests the cohesive energies of 22 transition metals missed by 0.4 eV per atom on average, and a compound carries its elements' errors in proportion.", "The states at the Fermi level are averaged over about 0.1 eV.", "The formation energy is relative to double hcp La, hcp Sc (ferromagnetic in r²SCAN, unlike the real metal; the moments lower that metal by about 40 meV per Sc atom) and fcc Pt.", "Our list of phases has no other structure of this formula, so none was compared."], "values": {"formation_energy_eV_per_atom": -1.213, "energy_above_hull_meV_per_atom": 84, "cohesive_energy_eV_per_atom": 6.04, "band_gap_eV": 0.0, "states_at_fermi_level_per_eV_per_atom": 0.63, "unenhanced_sommerfeld_coefficient_mJ_per_K2_per_mol_of_atoms": 1.49, "density_g_per_cm3": 10.63, "volume_Å3_per_atom": 22.42, "magnetic_order": "none", "formation_energy_with_spin_orbit_eV_per_atom": -1.183, "band_gap_with_spin_orbit_eV": 0.0, "states_at_fermi_level_with_spin_orbit_per_eV_per_atom": 0.53, "dimensions_of_bonding": 3, "is_polar": false, "nearest_neighbours_Å": {"Sc–Pt": 2.73, "La–Pt": 3.16}, "neighbours": {"La": "8 Pt (6 at 3.16 and 2 at 3.26 Å) and 6 Sc at 3.63 Å", "Sc": "6 Pt at 2.73 Å and 6 La at 3.63 Å [distorted icosahedron]", "Pt": "3 Sc at 2.73 Å, 3 Pt at 3.02 Å and 4 La (3 at 3.16 and 1 at 3.26 Å)"}, "lowest_mixture_of_other_formulas": [{"formula": "LaPt", "space_group": "Cmcm", "share_of_atoms": 0.5, "formation_energy_eV_per_atom": -1.273, "structure_is_from": "the Materials Project"}, {"formula": "ScPt", "space_group": "Cmcm", "share_of_atoms": 0.5, "formation_energy_eV_per_atom": -1.32, "structure_is_from": "OQMD"}], "energy_above_that_mixture_meV_per_atom": 84}, "structure": {"cell": {"a": 4.542, "c": 15.06}, "sites": [["La", "3a", 0, 0, 0], ["Sc", "3b", 0, 0, 0.5], ["Pt", "6c", 0, 0, 0.2162]], "relaxed_in": "r²SCAN", "before_relaxation": {"source": "a calculated one from the Alexandria database", "space_group": "R-3m", "cell": {"a": 4.581, "c": 14.882}, "sites": [["La", "3a", 0, 0, 0], ["Sc", "3b", 0, 0, 0.5], ["Pt", "6c", 0, 0, 0.2172]]}}, "notes_on_the_results": {"notes": ["The ScPt in the mixture lies 15 meV per atom below a measured form, which is in space group Pm-3m (COD 1523662).", "No lower state came from starting with parallel or opposed spins."]}, "run_times": {"relaxation_and_ground_state": ["The learned potential PET-MAD, first guess at the structure, which DFT may not use (4 atoms): 9 s on 4 vCPUs (AMD EPYC).", "Our DFT code, r²SCAN single point, 7 runs: from 6 s (4 atoms, 432 k-points, light settings) to 21 s (8 atoms, 256 k-points, spin-polarised, light settings) on 4 vCPUs (Intel Xeon), summing to 76 s.", "Our DFT code, r²SCAN single point, 2 runs (8 atoms, spin-polarised, light settings): 15 s (256 k-points) and 20 s (216 k-points) on 16 vCPUs (Intel Xeon).", "Our DFT code, r²SCAN relaxation (4 atoms, 500 k-points, 6 steps): 15 s on 4 vCPUs (Intel Xeon).", "Our DFT code, r²SCAN relaxation (4 atoms, 2,560 k-points, 5 steps): 23 s on 16 vCPUs (Intel Xeon).", "Our DFT code, r²SCAN single point with band energies (4 atoms, 675 k-points, bands at 264 k-points): 15 s on 4 vCPUs (Intel Xeon).", "Our DFT code, r²SCAN single point with density of states (4 atoms, 1,600 k-points): 16 s on 4 vCPUs (Intel Xeon).", "Our DFT code, r²SCAN+SOC single point with density of states (4 atoms, 1,600 k-points): 26 s on 16 vCPUs (Intel Xeon).", "Together these used 31 vCPU-minutes."]}}